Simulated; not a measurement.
{"formula": "KGeH", "space_group": "P2_1/m", "property": "one free layer's structure and bands, and the energy to peel it off the crystal", "method": {"name": "r²SCAN+rVV10, with HSE06 for the gap that is marked so", "program": "dft", "known_error": "In our tests its exfoliation energies lay within the wide scatter of measurements for three crystals and 35% under the one measurement for a fourth, the gaps of 11 monolayers were on average a fifth narrower than tunnelling spectra give on a substrate (which itself narrows them), and the ionisation energies of three dichalcogenides were within 0.15 eV of the usual values on a substrate, so that with the narrow gaps their affinities came out 0.4 to 0.6 eV too large, while wide-gap BN's ionisation energy was 1.5 eV too small. Those tests were all without HSE06."}, "notes": ["Energies are for each Å² that the layer has in the crystal.", "X lies along the layer's a, and Y along its b.", "The layer's values leave out spin–orbit coupling.", "The layer was relaxed with about 14 Å of vacuum between its images, keeping its symmetry, and wasn't tested for distortions or unstable vibrations. Its cell is converged to about 0.3% by its stress, with any steps made between relaxations in fixed cells.", "The space group and the ground state are the bulk crystal's, as are the sizes of the errors in the later notes, though their warnings about the method hold for the layer too."], "caution": "Some of these results are doubtful; see the notes after them.", "values": {"exfoliation_energy_meV_per_Å2": 25.5, "exfoliation_energy_meV_per_atom": 89, "layer_band_gap_eV": 0.72, "layer_gap_is_direct": false, "layer_least_direct_gap_eV": 1.31, "layer_valence_top_at": "Y", "layer_conduction_bottom_at": "Γ", "layer_band_gap_hse06_eV": 0.92, "layer_ionisation_energy_eV": 2.28, "layer_electron_affinity_eV": 1.55, "layer_magnetic_order": "none", "layer_thickness_between_outermost_nuclei_Å": 3.93, "layer_strain_when_freed_percent": {"least": -5.4, "greatest": 0.1}, "layer_spacing_in_the_crystal_Å": 6.33, "shortest_contact_between_layers_Å": 3.65}, "structure": {"free_layer": {"layer_group_in_its_standard_setting": "p2_1/m11", "cell": {"a": 4.118, "b": 4.828, "gamma": 90.0}, "columns": ["element", "x", "y", "height_Å"], "atoms": [["K", 0.25, 0.9737, -1.966], ["K", 0.75, 0.0263, 1.966], ["Ge", 0.75, 0.4795, -0.79], ["Ge", 0.25, 0.5205, 0.79], ["H", 0.75, 0.1481, -0.672], ["H", 0.25, 0.8519, 0.672]], "relaxed_in": "r²SCAN+rVV10"}, "bulk_crystal": {"cell": {"a": 5.104, "b": 4.115, "c": 6.782, "beta": 110.92}, "sites": [["K", "2e", 0.1683, 0.25, 0.2984], ["Ge", "2e", 0.4209, 0.25, 0.8744], ["H", "2e", 0.1157, 0.25, 0.8923]], "relaxed_in": "r²SCAN+rVV10", "starting_structure": "a guess, made by putting other elements into another crystal's structure, and relaxing or resizing it with learned potentials"}}, "ground_state": {"method": "r²SCAN+rVV10", "program": "dft", "energy_above_hull_meV_per_atom": 0, "magnetic_order": "none"}, "notes_on_the_results": {"notes": ["Those differ slightly, which adds to the error of any difference between the runs, and can by itself fail a check.", "Where the edges lie is less sure than the gap, since other valleys may come close.", "In HSE06, by the DFT code, at the same positions and without spin–orbit coupling, the layer's gap is 0.92 eV, indirect by 0.61 eV. The crystal's gap in HSE06 is 1.07 eV.", "The shortest contact between the crystal's layers is K–Ge, which may be partly a chemical bond, unlike those in the van der Waals crystals of our tests.", "The remaining notes are on the crystal's structure and ground state.", "At its size, the gap in r²SCAN+rVV10 is typically 20 to 40% too narrow, by our tests, and can be under half the real one."]}, "run_times": {"this_property": ["r²SCAN+rVV10 single point, 2 runs (6 atoms, 288 k-points): 7 to 11 s each on 4 vCPUs (AMD EPYC).", "r²SCAN+rVV10 single point (6 atoms, 288 k-points): 8 s on 16 vCPUs (AMD EPYC).", "r²SCAN+rVV10 single point, 2 runs (6 atoms, cell with vacuum): 12 s (56 k-points) and 16 s (48 k-points) on 4 vCPUs (AMD EPYC).", "r²SCAN+rVV10 relaxation in a fixed cell, 6 runs (6 atoms, 48 k-points, cell with vacuum): from 20 s (4 steps) to 31 s (5 steps) on 16 vCPUs (AMD EPYC), summing to 2.5 min.", "r²SCAN+rVV10 single point with band energies (6 atoms, 56 k-points, bands at 133 k-points, cell with vacuum): 13 s on 16 vCPUs (AMD EPYC).", "r²SCAN+rVV10 single point with band energies, 2 runs (6 atoms, 56 k-points, cell with vacuum): 16 s (bands at 10 k-points) and 21 s (bands at 41 k-points) on 4 vCPUs (AMD EPYC).", "HSE06 single point with band energies, 2 runs (6 atoms): 13 s (50 k-points, bands at 3 k-points) and 14 s (120 k-points, bands at 5 k-points) on 16 vCPUs (AMD EPYC).", "Together these used 59 vCPU-minutes."]}}